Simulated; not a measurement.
{"series": "Core levels after adsorption of GaCl3 on bare silicides and aluminides", "what_changes": "the compound", "about": "These values are gathered from the members' own records, and the series may have further members that aren't given here. A pair of members is compared in the methods that have both. The methods disagree on it if two put it in opposite orders, each by more than any stated margin, and it's otherwise too close to tell if one is within that margin. Signs are counted likewise. A percentage is null where the mean size is within the margin. Agreement between methods doesn't show that they're right.", "quantities": [{"quantity": "Ga 2p3/2 binding energy from the Fermi level, in eV", "methods_and_checks": ["Plane-wave PAW DFT in VASP 6.6.1, as the difference of total energies with and without a core hole, corrected on a surface for the hole's periodic images. Each functional takes the same structure, which r²SCAN+rVV10 in our DFT code relaxed, mostly from a learned potential's proposal. Each element's binding energies are tied to one measured line, so the functionals' agreement on their size shows little, and it's their changes between members that test them. The runs have a frozen core, and on our test molecules r²SCAN's 2p shifts of Al, Si, P and S were on average 6 to 7% larger than all-electron PySCF's, by up to 0.6 eV, and some metals' were off by as large a share or more. A small shift whose initial- and final-state parts nearly cancel can be off by a larger one. A member with unlike atoms of an element gives the sort that its note names. Unless the quantity names an element, that atom can be of another element from one member to the next, as the one that binds comes first. Outside metals each face has its own zero, its vacuum level, so a change of binding energy between faces includes that of their potentials, and spectra wouldn't show it as it stands. Members can differ in their site and coverage, and their own records have the known errors."], "members": [{"member": "bare CoSi₂(111), ending in a Si–Co–Si trilayer", "note": "2p3/2 of Ga in GaCl3, bonded to 3 Cl, and to Co of the surface; its own record has a doubt; its sort is unchecked against measurements", "r²SCAN": 1117.47, "RPBE": 1117.35, "PBEsol": 1117.32}, {"member": "bare NiSi(010), in the setting Pnma, whose b is the shortest axis", "note": "2p3/2 of Ga in GaCl3, bonded to 3 Cl, and to Si of the surface; its own record has a doubt; its sort is unchecked against measurements", "r²SCAN": 1117.5, "RPBE": 1117.36, "PBEsol": 1117.31}, {"member": "bare NiAl(110)", "note": "2p3/2 of Ga in GaCl3, bonded to 3 Cl, and to Ni of the surface; its sort is unchecked against measurements", "r²SCAN": 1117.15, "RPBE": 1117.05, "PBEsol": 1117.01}], "agreement": {"margin": 0.1, "all methods": {"on_each_member's_sign": {"agree": 3, "disagree": 0}, "on_each_pair's_order": {"agree": 2, "disagree": 0, "too_close_to_tell": 1}}, "RPBE against r²SCAN": {"on_each_member's_sign": {"agree": 3, "disagree": 0}, "on_each_pair's_order": {"agree": 2, "disagree": 0, "too_close_to_tell": 1}, "mean_difference": -0.12, "mean_absolute_difference_as_percent_of_the_mean_size": 0.0, "mean_absolute_difference_in_changes_between_members_as_percent_of_their_mean_size": 11.4}, "PBEsol against r²SCAN": {"on_each_member's_sign": {"agree": 3, "disagree": 0}, "on_each_pair's_order": {"agree": 2, "disagree": 0, "too_close_to_tell": 1}, "mean_difference": -0.16, "mean_absolute_difference_as_percent_of_the_mean_size": 0.0, "mean_absolute_difference_in_changes_between_members_as_percent_of_their_mean_size": 14.3}}}, {"quantity": "Cl 2p3/2 binding energy from the Fermi level, in eV", "methods_and_checks": ["Plane-wave PAW DFT in VASP 6.6.1, as the difference of total energies with and without a core hole, corrected on a surface for the hole's periodic images. Each functional takes the same structure, which r²SCAN+rVV10 in our DFT code relaxed, mostly from a learned potential's proposal. Each element's binding energies are tied to one measured line, so the functionals' agreement on their size shows little, and it's their changes between members that test them. The runs have a frozen core, and on our test molecules r²SCAN's 2p shifts of Al, Si, P and S were on average 6 to 7% larger than all-electron PySCF's, by up to 0.6 eV, and some metals' were off by as large a share or more. A small shift whose initial- and final-state parts nearly cancel can be off by a larger one. A member with unlike atoms of an element gives the sort that its note names. Unless the quantity names an element, that atom can be of another element from one member to the next, as the one that binds comes first. Outside metals each face has its own zero, its vacuum level, so a change of binding energy between faces includes that of their potentials, and spectra wouldn't show it as it stands. Members can differ in their site and coverage, and their own records have the known errors."], "members": [{"member": "bare CoSi₂(111), ending in a Si–Co–Si trilayer", "note": "2p3/2 of Cl in GaCl3, bonded to Ga, and to Si of the surface; its own record has a doubt; its sort is unchecked against measurements", "r²SCAN": 198.69, "RPBE": 198.71, "PBEsol": 198.73}, {"member": "bare NiSi(010), in the setting Pnma, whose b is the shortest axis", "note": "2p3/2 of Cl in GaCl3, bonded to Ga, and to Si of the surface; its own record has a doubt; its sort is unchecked against measurements", "r²SCAN": 199.15, "RPBE": 199.12, "PBEsol": 199.14}, {"member": "bare NiAl(110)", "note": "2p3/2 of Cl in GaCl3, bonded to Ga, and to Al of the surface; its sort is unchecked against measurements", "r²SCAN": 198.48, "RPBE": 198.51, "PBEsol": 198.54}], "agreement": {"margin": 0.1, "all methods": {"on_each_member's_sign": {"agree": 3, "disagree": 0}, "on_each_pair's_order": {"agree": 3, "disagree": 0}}, "RPBE against r²SCAN": {"on_each_member's_sign": {"agree": 3, "disagree": 0}, "on_each_pair's_order": {"agree": 3, "disagree": 0}, "mean_difference": 0.00667, "mean_absolute_difference_as_percent_of_the_mean_size": 0.0, "mean_absolute_difference_in_changes_between_members_as_percent_of_their_mean_size": 9.0}, "PBEsol against r²SCAN": {"on_each_member's_sign": {"agree": 3, "disagree": 0}, "on_each_pair's_order": {"agree": 3, "disagree": 0}, "mean_difference": 0.03, "mean_absolute_difference_as_percent_of_the_mean_size": 0.0, "mean_absolute_difference_in_changes_between_members_as_percent_of_their_mean_size": 10.4}}}, {"quantity": "shift from the substrate's own line, of a surface atom that the species has changed, in eV", "methods_and_checks": ["Plane-wave PAW DFT in VASP 6.6.1, as the difference of total energies with and without a core hole, corrected on a surface for the hole's periodic images. Each functional takes the same structure, which r²SCAN+rVV10 in our DFT code relaxed, mostly from a learned potential's proposal. Each element's binding energies are tied to one measured line, so the functionals' agreement on their size shows little, and it's their changes between members that test them. The runs have a frozen core, and on our test molecules r²SCAN's 2p shifts of Al, Si, P and S were on average 6 to 7% larger than all-electron PySCF's, by up to 0.6 eV, and some metals' were off by as large a share or more. A small shift whose initial- and final-state parts nearly cancel can be off by a larger one. A member with unlike atoms of an element gives the sort that its note names. Unless the quantity names an element, that atom can be of another element from one member to the next, as the one that binds comes first. Outside metals each face has its own zero, its vacuum level, so a change of binding energy between faces includes that of their potentials, and spectra wouldn't show it as it stands. Members can differ in their site and coverage, and their own records have the known errors."], "members": [{"member": "bare CoSi₂(111), ending in a Si–Co–Si trilayer", "note": "2p3/2 of surface Co bonded to 7 Si, and to Ga of the species; its own record has a doubt; its sort is unchecked against measurements", "r²SCAN": 0.12, "RPBE": 0.09, "PBEsol": 0.1}, {"member": "bare NiSi(010), in the setting Pnma, whose b is the shortest axis", "note": "2p3/2 of surface Ni bonded to 4 Si, and to Cl of the species; its own record has a doubt; its sort is unchecked against measurements", "r²SCAN": -0.82, "RPBE": -0.81, "PBEsol": -0.79}, {"member": "bare NiAl(110)", "note": "2p3/2 of surface Ni bonded to 6 Al and 4 Ni, and to Ga of the species; its sort is unchecked against measurements", "r²SCAN": 0.32, "RPBE": 0.27, "PBEsol": 0.25}], "agreement": {"margin": 0.1, "all methods": {"on_each_member's_sign": {"agree": 2, "disagree": 0, "too_close_to_tell": 1}, "on_each_pair's_order": {"agree": 3, "disagree": 0}}, "RPBE against r²SCAN": {"on_each_member's_sign": {"agree": 2, "disagree": 0, "too_close_to_tell": 1}, "on_each_pair's_order": {"agree": 3, "disagree": 0}, "mean_difference": -0.0233, "mean_absolute_difference_as_percent_of_the_mean_size": 7.1, "mean_absolute_difference_in_changes_between_members_as_percent_of_their_mean_size": 5.3}, "PBEsol against r²SCAN": {"on_each_member's_sign": {"agree": 2, "disagree": 0, "too_close_to_tell": 1}, "on_each_pair's_order": {"agree": 3, "disagree": 0}, "mean_difference": -0.02, "mean_absolute_difference_as_percent_of_the_mean_size": 9.5, "mean_absolute_difference_in_changes_between_members_as_percent_of_their_mean_size": 8.8}}}]}